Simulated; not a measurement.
{"formula": "C22H34CoN2O20Zn", "space_group": "P-1", "property": "orbital make-up of the electronic states", "method": {"name": "r²SCAN+U+rVV10 (U = 2.3 eV on Co), with Löwdin's projections of the states", "program": "our DFT code", "known_error": "In our tests on eleven compounds of Cr to Ni, VASP's U, which acts on other orbitals than our DFT code's, gave the d states 1 to 9 points more of the valence edge, in one made the lowest empty state another band's, and moved the d states' centre up by up to 0.4 eV and the anion's p down by up to 0.6 in the five where those were compared, while another choice of orbitals often changes a share by 10 to 60% of itself."}, "notes": ["Our DFT code projects the states on free atoms' orbitals, made orthogonal by Löwdin's method, and our own script averages over energy, so counts and shares are approximate.", "A shell's centre is the mean energy of the middle 80% of its filled states, over all its element's atoms, and its marks are the means around their 10% and 90% points. Its count includes its share of the bonds, so a formally empty shell has one too.", "In our tests against measurement (in arXiv:1505.05245 and arXiv:2007.11150), r²SCAN put the d states of Zn and Cd 1.6 to 3.2 eV too high.", "Energies are from the valence-band top, and states are counted down to −12 eV, or −17 for Zn 3d. A shell may have gaps between its marks, so its centre is a mean and needn't be a level. Weight in a distant band can pull a mark far out, and the centre too.", "The U lowers the filled states of the shell that it acts on and raises the empty ones, so these figures depend on its size.", "The shares of the highest filled and the lowest empty state are means over any states that are degenerate with them. Those within 0.3 eV can differ, since a flatter band nearby can outweigh that state.", "The rest of the states lies in shells that aren't named, such as most elements' outer s, or in no orbital, as between the atoms. Most metals' empty p shells aren't projected on, so their neighbours' counts and shares take in part of that weight.", "The remaining notes are on the crystal's structure and ground state.", "In our tests on oxides, the gap in r²SCAN with a U missed measured ones by 0.5 eV on average, and was about as often too wide as too narrow.", "r²SCAN+U+rVV10 can choose the wrong magnetic order, or give one to a crystal that really has none."], "caution": "Some of these results are doubtful; see the notes after them.", "structure": {"cell": {"a": 7.009, "b": 10.473, "c": 10.41, "alpha": 111.1, "beta": 90.11, "gamma": 102.24}, "sites": [["N", "2i", 0.0189, 0.0188, 0.6435], ["H", "2i", 0.0404, 1.0059, 0.2745], ["H", "2i", 0.0883, 0.1899, 0.4916], ["H", "2i", 0.0857, 0.3238, 0.8329], ["H", "2i", 0.1346, 0.8215, 0.3277], ["H", "2i", 0.156, 0.0893, 0.6787], ["H", "2i", 0.1583, 0.85, 0.5763], ["H", "2i", 0.1632, 0.8074, 0.7957], ["H", "2i", 0.2633, 0.9942, 0.4335], ["H", "2i", 0.2635, 0.4049, 0.3325], ["H", "2i", 0.2676, 0.146, 0.1817], ["H", "2i", 0.2895, 0.9653, 0.8325], ["H", "2i", 0.3189, 0.398, 0.4757], ["H", "2i", 0.3255, -0.0036, 0.1524], ["H", "2i", 0.33, 0.7644, 0.9448], ["H", "2i", 0.4095, 0.5604, 0.2243], ["H", "2i", 0.4377, 0.2701, 0.5904], ["H", "2i", 0.4281, 0.6317, 0.4734], ["Zn", "1a", 0, 0, 0], ["Co", "1g", 0, 0.5, 0.5], ["C", "2i", 0.05, 0.8885, 0.5341], ["C", "2i", 0.1215, 0.919, 0.4091], ["C", "2i", 0.1201, 0.5301, 0.7358], ["C", "2i", 0.1664, 0.423, 0.9066], ["C", "2i", 0.1977, 0.5426, 0.8736], ["C", "2i", 0.207, 0.2975, 0.064], ["C", "2i", 0.2392, 0.4292, 0.0335], ["C", "2i", 0.3019, 0.6705, 0.9694], ["C", "2i", 0.346, 0.5566, 0.1278], ["C", "2i", 0.3771, 0.6779, 0.0966], ["C", "2i", 0.4937, 0.1867, 0.8082], ["O", "2i", 0.0239, 0.4125, 0.6524], ["O", "2i", 0.1095, 0.1863, 0.9725], ["O", "2i", 0.1505, 0.6359, 0.6993], ["O", "2i", 0.161, 0.9074, 0.8389], ["O", "2i", 0.216, 0.0441, 0.1622], ["O", "2i", 0.2599, 0.4541, 0.4338], ["O", "2i", 0.2807, 0.304, 0.1778], ["O", "2i", 0.3893, 0.1895, 0.7105], ["O", "2i", 0.4499, 0.2974, 0.5095], ["O", "2i", 0.4913, 0.0773, 0.8337]], "relaxed_in": "r²SCAN+U+rVV10 (U = 2.3 eV on Co)", "starting_structure": "a measured one from the Crystallography Open Database"}, "values": {"filled_shells": {"N 2p": {"electrons_per_atom": 3.7, "centre_eV": -7.35, "lower_mark_eV": -10.8, "upper_mark_eV": -3.4}, "H 1s": {"electrons_per_atom": 0.5, "centre_eV": -6.43, "lower_mark_eV": -9.7, "upper_mark_eV": -3.4}, "Zn 3d": {"electrons_per_atom": 10.0, "centre_eV": -3.81, "lower_mark_eV": -5.4, "upper_mark_eV": -1.8}, "Co 3d": {"electrons_per_atom": 7.2, "centre_eV": -2.02, "lower_mark_eV": -5.0, "upper_mark_eV": -0.2}, "C 2p": {"electrons_per_atom": 2.6, "centre_eV": -5.13, "lower_mark_eV": -9.7, "upper_mark_eV": -1.2}, "O 2p": {"electrons_per_atom": 4.9, "centre_eV": -3.57, "lower_mark_eV": -7.7, "upper_mark_eV": -0.9}}, "shares_within_0.3_eV_of_the_valence_band_top_percent": {"O 2p": 47, "Co 3d": 44, "C 2p": 6, "the rest": 2}, "shares_within_0.3_eV_of_the_conduction_band_bottom_percent": {"C 2p": 79, "O 2p": 16, "H 1s": 1, "the rest": 4}, "shares_of_the_highest_filled_state_percent": {"O 2p": 66, "Co 3d": 26, "C 2p": 3, "Zn 3d": 1, "the rest": 3}, "shares_of_the_lowest_empty_state_percent": {"C 2p": 79, "O 2p": 15, "H 1s": 1, "the rest": 5}, "other_spins_edge_below_the_valence_band_top_eV": 0.13, "other_spins_edge_above_the_conduction_band_bottom_eV": 0.0, "top_and_bottom_have_opposite_spins": true}, "ground_state": {"method": "r²SCAN+U+rVV10", "program": "our DFT code", "energy_above_hull_meV_per_atom": 106, "magnetic_order": "ferromagnetic", "kind_of_order_is_decided_in_this_method": false}, "notes_on_the_results": {"notes": ["What a shell has below the lowest energy that is counted, as in the 2s bands of N, O and F, is left out, so its count can be short. That limit may run through a band here, so the marks and centres of N 2p may depend on it.", "The remaining notes are on the crystal's structure and ground state.", "Its volume ends 5% smaller than in the measured structure from which it began. The calculation leaves out thermal and zero-point expansion.", "The magnetic order is undecided, since the lowest states are too close to rank with confidence. The spins lie 7.0 Å or more apart and hardly couple, so they would be paramagnetic at all but the lowest temperatures.", "The electrons with a U may settle in several states, and this is the lowest that a search found in this cell."]}, "run_times": {"this_property": ["Our DFT code, r²SCAN+U+rVV10 single point with density of states (80 atoms, 36 k-points, 288-point k-mesh for the density of states, spin-polarised): 7.7 min on 16 vCPUs (AMD EPYC)."]}}